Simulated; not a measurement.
{"formula": "MoO(PO4)", "space_group": "Cc", "property": "band gap", "method": {"name": "HSE06, without phonons or spin–orbit coupling", "program": "dft", "known_error": "In our one test on a magnet of a 4d or 5d metal HSE06's gap was about 2 eV wider than the measured one, and in 44 magnetic insulators of 3d metals it missed by 0.7 eV on average."}, "notes": ["Those differ slightly, which adds to the error of any difference between the runs, and can by itself fail a check.", "Whether the gap is direct is judged in the zone of the magnetic cell, which is twice as large as the crystal's primitive cell and folds its bands.", "An atomic sphere holds only a third to three quarters of a 4d or 5d ion's spin.", "The remaining notes are on the crystal's structure and ground state.", "The gap in r²SCAN+U may be too narrow, but a U on Mo or W can also open a gap in a crystal that is really a metal.", "r²SCAN+U can choose the wrong magnetic order, or give one to a crystal that really has none.", "A U can give moments to a compound with one d electron that really has none, as it does the metal SrVO₃, and VO₂, whose ions really pair."], "caution": "Some of these results are doubtful; see the notes after them.", "values": {"band_gap_eV": 2.3, "gap_type": "indirect, but nearly direct", "least_direct_gap_eV": 2.31, "sizes_of_the_largest_moments_within_atomic_spheres_μB": {"Mo": 0.42}}, "structure": {"cell": {"a": 7.456, "b": 7.125, "c": 7.38, "beta": 117.78}, "sites": [["Mo", "4a", 0, 0.2311, 0], ["P", "4a", 0.2071, 0.3667, 0.7092], ["O", "4a", 0.0513, 0.4933, 0.5417], ["O", "4a", 0.1019, 0.2342, 0.7935], ["O", "4a", 0.2131, 0.1681, 0.212], ["O", "4a", 0.3104, 0.2391, 0.6181], ["O", "4a", 0.3667, 0.4866, 0.8818]], "relaxed_in": "r²SCAN+U (U = 2.7 eV on Mo)", "starting_structure": "a calculated one from the Materials Project"}, "ground_state": {"method": "r²SCAN+U", "program": "dft", "energy_above_hull_meV_per_atom": 6, "band_gap_eV": 1.84, "magnetic_order": "antiferromagnetic"}, "notes_on_the_results": {"notes": ["HSE06 can hold up moments and open a false gap in a compound of a 4d or 5d metal that is really a metal, as many ruthenates and molybdates are.", "The remaining notes are on the crystal's structure and ground state.", "The crystal lies 6 meV per atom above another structure of this formula, one from the Materials Project in space group P4/n."]}, "run_times": {"this_property": ["HSE06 single point with band energies (28 atoms, 3×3×3 k-mesh, bands at 4 k-points, spin-polarised): 96 s on 16 vCPUs (AMD EPYC).", "PBEsol+U single point, 2 runs (28 atoms, 8 k-points, spin-polarised): 7 to 9 s each on 4 vCPUs (AMD EPYC).", "PBEsol+U search for the lowest filling of the orbitals (28 atoms, 8 k-points, spin-polarised, light settings): 56 s on 4 vCPUs (AMD EPYC).", "HSE06 single point with band energies (28 atoms, 3×3×3 k-mesh, bands at 4 k-points, spin-polarised): 4.8 min on 16 vCPUs (AMD EPYC).", "Together these used 1.8 vCPU-hours."]}}